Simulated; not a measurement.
{"step": "SiH2* → SiH* + H*", "face": "tetragonal MoSi₂(110)", "about": "Part of a network of reactions for the thermal atomic layer deposition of MoSi2 on itself. The slab was cut from the crystal at rev-vdW-DF2's lattice (a = 3.215, c = 7.867 Å), and is 6.8 Å thick, with its lowest 50% of atoms held and Mo and Si outermost. In rev-vdW-DF2 its surface energy is 8% above that of the lowest face that was tried, (112), at chemical potentials midway between those of the film's equilibria with its two neighbouring solids. In rev-vdW-DF2's tests of this slab with Cl, CO and an adatom, a finer k-mesh than the energies' moved an energy of adsorption by up to 0.005 eV (0.2%), a wider cell (where the site was the same) by 0.007 eV (0.3%), and more held layers by 0.04 eV (2.1%), where the percentages are of those energies' mean size. The film is taken to be this form of the crystal, though it may grow in another, or be amorphous.", "method": "Plane-wave PAW DFT in our DFT code. rev-vdW-DF2 made the structures and vibrations, from starts that learned potentials proposed, and r²SCAN+rVV10, optB88-vdW and RPBE are single points on those structures. optB88-vdW is close kin to rev-vdW-DF2, so their agreement shows little, and RPBE has no dispersion, so it binds large fragments too weakly. A star marks what is adsorbed. Each fragment is alone in its cell on a clean face, where a film that grows is crowded and rough. Energies are electronic, with no zero-point energy unless they say so. The slab is Mo28Si56, with its lowest 42 atoms held, in a cell of 1.25 nm² by 22.5 Å, with a dipole correction. Its k-mesh is 2×2 shifted for structures and 3×3 for energies, which are extrapolated from a Gaussian smearing of 0.2 eV. Each energy had a search for lower electronic states. rev-vdW-DF2's also tested for a magnet, and the other methods have spin only where it found one. Wavenumbers are with the slab held still, so by the reduced mass the stretch of a bond to one of its atoms is too low, by up to about half where that atom is much the lighter. Reactants and products are each at their lowest found, and apart, from runs that aren't among those timed here. Atoms count as bonded within 1.22 times the sum of their covalent radii plus 0.1 Å, and hollows of different stacking aren't told apart.", "search": "The learned potential PET-MAD began 18 scans and 40 guesses with the bonds half made, and refined the lowest, which it also tried at 24 other places. Another learned potential climbed from 32 copies of the lowest tops. DFT tried 1 of the lowest paths, and a lower one may exist. Moves between sites and conformers are taken to be faster than the step. One calculator jumped between all these structures, which is the likely cause of any warning on its trajectory's energy.", "known_errors": ["Against 15 barriers of small molecules on Ru, Rh, Ir and NiAl, derived from measurements (three are those of functionals that match molecular beams, one of them RPBE), the mean absolute error was 0.41 eV (46% of the mean size) in rev-vdW-DF2, 0.50 (55%) in r²SCAN+rVV10, 0.35 (39%) in optB88-vdW and 0.16 (18%) in RPBE. On average rev-vdW-DF2 put the 7 from the gas 0.56 eV (77%) too low, the 5 splittings on the surface 0.29 eV (31%) too low and the 3 recombinations 0.28 eV (22%) too high. In rev-vdW-DF2, 29 differences between them of over 0.2 eV (0.87 on average) were 58% off, and 86% had the right sign. So rev-vdW-DF2 missed our pass mark (0.2 eV and 25%, with differences under 50% off and 85% right in sign). RPBE met it. Trends between faces are barely tested. No measured case had a halogen, a precursor or a large ligand, or was on Mo or a silicide.", "A random 162 steps were searched again on PET-MAD alone, about three times as hard and from another seed. In rev-vdW-DF2 its top was over 0.1 eV lower (about 14% of a typical barrier) in 24, and that much higher in 11. Only 10 of the lower ones were converged saddles that lead to the products, and those were at most 0.5 eV lower.", "As a test of the program alone, VASP made r²SCAN+rVV10 single points on the same structures for 1099 steps of smaller fragments without spin. Its barriers differed from our DFT code's by a mean 0.004 eV (0.6% of their mean size), and by at most 0.03."], "outcome": "On the lowest proposed path DFT couldn't converge this step's saddle, so the barrier is only an estimate, which may be too high or too low. The top is no stationary point: DFT relaxed it with its reacting coordinates held where PET-MAD's path was highest, and with springs on any other bond within the adsorbate that was about to part. ", "reaction_energy_eV": {"rev-vdW-DF2": 0.09, "r²SCAN+rVV10": 0.13, "optB88-vdW": 0.07, "RPBE": 0.11, "range": "0.06 eV, of values near zero (0.06 eV without RPBE)", "signs": "agree"}, "in_rev-vdW-DF2": {"apart": {"SiH2*": "Si to 1 Mo and 2 Si; H to 1 Mo", "H*": "H to 1 Mo", "SiH*": "Si to 2 Mo and 2 Si"}, "at_the_top": {"bonds_to_the_slab_Å": {"Si1–Si(s)": [2.27, 2.27], "Si1–Mo(s)": [2.67, 3.06], "H3–Mo(s)": [1.77]}, "own_bonds_Å": {"Si1–H2": 1.5}, "bader_charge_e": -0.54, "bader_charges_e": {"Si1": 0.42, "H2": -0.61, "H3": -0.34}, "work_function_eV": {"clean": 4.45, "with_it": 4.51}, "d_band_centre_of_the_bonded_atoms_when_clean_eV": -0.11, "largest_move_of_a_slab_atom_Å": 0.21, "wavenumbers_cm-1": "127 242 278 377 434 471 479 1609 2116", "structure_Å": "Si1 0.00 0.00 1.70; H2 -0.01 0.22 3.18; H3 -1.06 -2.87 1.39; Si(s) 1.50 0.00 0.00; Si(s) -1.38 0.59 -0.01; Mo(s) -0.40 -2.01 -0.02; Mo(s) 0.49 2.47 -0.05"}}, "run_times": ["a search for a fragment's poses with the learned potential PET-MAD (87 atoms): 109 s on 16 vCPUs (Intel Xeon).", "a search for a step's saddles with the learned potential PET-MAD (87 atoms): 495 s on 16 vCPUs (AMD EPYC).", "rev-vdW-DF2 search for a saddle and its ends in our DFT code, with the learned potential PET-MAD choosing the steps, 2 runs (87 atoms): 351 to 834 s each on 16 vCPUs (AMD EPYC).", "rev-vdW-DF2 relaxation of a slab in our DFT code (84 atoms): 23 s on 16 vCPUs (AMD EPYC).", "rev-vdW-DF2 single point on a slab in our DFT code, with a search for lower electronic states, 3 runs (84 to 87 atoms): 35 to 356 s each on 16 vCPUs (AMD EPYC, Intel Xeon).", "r²SCAN+rVV10 single point on a slab in our DFT code, with a search for lower electronic states, 2 runs (84 to 87 atoms): 152 to 251 s each on 16 vCPUs (AMD EPYC, Intel Xeon).", "optB88-vdW single point on a slab in our DFT code, with a search for lower electronic states, 2 runs (84 to 87 atoms): 55 to 63 s each on 16 vCPUs (AMD EPYC, Intel Xeon).", "RPBE single point on a slab in our DFT code, with a search for lower electronic states, 2 runs (84 to 87 atoms): 51 to 101 s each on 16 vCPUs (Intel Xeon).", "searches for saddles and their ends with a learned potential, and not DFT (87 atoms): 17 s on one shared H100.", "rev-vdW-DF2 force constants of an adsorbate by finite differences in our DFT code (87 atoms): 481 s on 16 vCPUs (Intel Xeon)."]}